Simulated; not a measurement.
{"formula": "Ba3ZrRuO7", "space_group": "I4mm", "property": "surface energy and work function", "of": {"face": "(1 0 1)", "terminations": ["half a plane of Ba, with O at 0.50 Å and RuO at 0.87 Å beneath it as cut", "half a plane of Ba, with O at 0.38 Å, Ba at 0.78 Å and O at 1.15 Å beneath it as cut"]}, "method": {"name": "r²SCAN on a slab", "program": "dft", "known_error": "In our r²SCAN tests on four faces of Fe and Ni, work functions were 0.25 to 1.0 eV too low, and Fe's mean surface energy matched measurement; other magnets' are untested."}, "notes": ["The slab was started in the crystal's magnetic order, and no other was tried at the face.", "The surface stress is rough: in our test on one face of a metal, it went from 0.8 to 1.9 N/m with the mesh and the thickness.", "The moments are sizes, for each element's outermost atoms, however deep those lie. Each is within a sphere whose radius is about 0.4 of its atom's shortest bond, so a change in that bond at the face changes the value by that alone.", "The cut leaves half of one plane on each side, and a face that ends in a whole plane can have very different values.", "The cut breaks 25.4 Ba–O (2.66 to 2.99 Å), 2.2 Ru–O (2.06 Å) and 2.2 Zr–O (2.06 Å) bonds per nm², for the two new faces together.", "The slab's two sides differ, so its energy and stress are their means, and any pair of numbers is in the order of the terminations.", "The slab is bare and stoichiometric. A learned potential (PET-OMat) chose its cut and starting positions, from which r²SCAN relaxed it, with its middle held. A reconstruction may have been missed, and no other thickness was tried.", "The remaining notes are on the crystal's structure and ground state.", "Without a U, r²SCAN can turn an insulating oxide or halide with moments into a metal.", "r²SCAN can give a metal moments that are too large, or that the real one lacks, and can choose the wrong order."], "caution": "The crystal's structure or ground state is in some doubt; see the notes after the results.", "structure": {"cell": {"a": 4.124, "c": 21.536}, "sites": [["Ba", "2a", 0, 0, 0], ["Ba", "2a", 0, 0, 0.1763], ["Ba", "2a", 0, 0, 0.369], ["Zr", "2a", 0, 0, 0.7773], ["Ru", "2a", 0, 0, 0.5845], ["O", "2a", 0, 0, 0.4925], ["O", "2a", 0, 0, 0.6775], ["O", "2a", 0, 0, 0.8748], ["O", "4b", 0, 0.5, 0.0853], ["O", "4b", 0, 0.5, 0.2765]], "relaxed_in": "r²SCAN", "starting_structure": "a calculated one, made by putting other elements into a structure from the Materials Project or the Crystallography Open Database and relaxing it with the learned potential PET-OMat", "slab": {"atoms": 96, "thickness_A": 16.2, "surface_cell": {"a": 8.25, "b": 11.16, "gamma": 79.3}}}, "values": {"mean_surface_energy_J_per_m2": 1.04, "work_function_eV": [3.36, 1.58], "mean_tensile_surface_stress_averaged_over_directions_N_per_m": 1.2, "outer_atoms_move_out_from_slab_middle_A": [{"Ba": -0.18}, {"Ba": -0.03}], "moment_within_spheres_of_topmost_atoms_μB": [{"Ru": 1.75}, {"Ru": 1.05}], "their_moment_within_spheres_in_the_crystal_μB": [{"Ru": 1.11}, {"Ru": 1.11}]}, "ground_state": {"method": "r²SCAN", "program": "dft", "energy_above_hull_meV_per_atom": 22, "magnetic_order": "antiferromagnetic", "kind_of_order_is_decided_in_this_method": false}, "notes_on_the_results": {"notes": ["Another cut of this face gives 1.05 J/m², as the mean of its two sides.", "Another cut of this face gives 0.97 J/m², as the mean of its two sides.", "The remaining notes are on the crystal's structure and ground state.", "The magnetic order is undecided, since the lowest states are too close to rank with confidence.", "In its magnetic order, a distortion shifts atoms by up to 0.01 Å, which is averaged out in the structure that is given.", "The ground state leaves out spin–orbit coupling, which is strong on Ru, and can change or remove the moments, and with them the order and any gap."]}, "run_times": {"this_property": ["The learned potential PET-OMat, first guess at the structure, which DFT may not use (24 atoms): 12 s on 4 vCPUs (AMD EPYC).", "The learned potential PET-OMat, screening and relaxations of candidate slabs, 4 runs: from 79 s (at most 96 atoms, 1 face) to 5.1 min (at most 96 atoms, 8 faces) on 16 vCPUs, summing to 12 min.", "r²SCAN relaxation in a fixed cell, 6 runs (spin-polarised, cell with vacuum): from 63 s (24 atoms, 45 k-points, 5 steps) to 42 min (96 atoms, 20 k-points, 10 steps) on 16 vCPUs (Intel Xeon), summing to 1.9 h.", "r²SCAN single point, 11 runs (spin-polarised): from 2.8 min (24 atoms, 98 k-points, cell with vacuum) to 52 min (96 atoms, 35 k-points, cell with vacuum) on 16 vCPUs (Intel Xeon), summing to 2.3 h.", "Together these used 71 vCPU-hours.", "These runs were for 6 cuts of its faces together."]}}